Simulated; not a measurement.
{"formula": "SrCeV2O8", "space_group": "I-4m2", "property": "elastic stiffness", "method": {"name": "r²SCAN, from the stresses under strains of about 1% with the atoms relaxed, at 0 K", "program": "dft", "known_error": "In our tests of r²SCAN on semiconductors and insulators without moments, the bulk modulus was typically 6% from the measured one (167 crystals), and the shear modulus 4%, mostly too high (57)."}, "notes": ["The constants are the independent ones, in Voigt's notation, with x along a and y in the plane of a and b.", "The first three moduli are a polycrystal's, as Hill's means of Reuss's and Voigt's bounds, and they give the sound speeds and the Debye temperature. The hydrostatic bulk modulus is a single crystal's, in the limit of zero pressure. The minimum conductivity is Cahill's estimate of what vibrations alone would carry in the same solid fully disordered, at high temperature, and isn't the crystal's.", "An elastically stable crystal can still have unstable vibrations.", "The remaining notes are on the crystal's structure and ground state.", "The gap in r²SCAN is typically 20 to 30% too narrow, by our tests."], "caution": "Some of these results are doubtful; see the notes after them.", "values": {"bulk_modulus_GPa": 113, "shear_modulus_GPa": 38.0, "young_modulus_GPa": 102, "poisson_ratio": 0.35, "elastically_stable": true, "elastic_constants_GPa": {"C11": 197, "C12": 42.1, "C13": 67.8, "C33": 300, "C44": 35.7, "C66": 8.6}, "density_g_per_cm3": 4.39, "hydrostatic_bulk_modulus_GPa": 110, "bulk_modulus_bounds_GPa": [110, 117], "shear_modulus_bounds_GPa": [25.6, 50.4], "universal_anisotropy_index": 4.9, "bulk_over_shear_modulus": 2.98, "young_moduli_along_x_y_z_GPa": [178, 178, 261], "linear_compressibilities_along_x_y_z_per_TPa": [3.71, 3.71, 1.66], "longitudinal_sound_speed_km_per_s": 6.11, "transverse_sound_speed_km_per_s": 2.94, "mean_sound_speed_km_per_s": 3.31, "debye_temperature_K": 404, "minimum_lattice_thermal_conductivity_W_per_m_K": 1.1}, "structure": {"cell": {"a": 7.351, "c": 6.404}, "sites": [["Sr", "2a", 0, 0, 0], ["Ce", "2c", 0, 0.5, 0.25], ["V", "2b", 0, 0, 0.5], ["V", "2d", 0, 0.5, 0.75], ["O", "8i", 0.1873, 0, 0.6594], ["O", "8i", 0.328, 0, 0.0711]], "relaxed_in": "r²SCAN", "starting_structure": "a calculated one, made by putting other elements into a structure from the Materials Project or the Crystallography Open Database and relaxing it with the learned potential PET-OMat"}, "ground_state": {"method": "r²SCAN", "program": "dft", "energy_above_hull_meV_per_atom": 0, "magnetic_order": "none"}, "notes_on_the_results": {"notes": ["The crystal is so anisotropic that its polycrystal's shear modulus, and what follows from that, is only a rough guide."]}, "run_times": {"this_property": ["r²SCAN relaxation in a fixed cell for the elastic constants, 4 runs (12 atoms, 5×5×5 k-mesh): from 11 s (4 steps) to 21 s (6 steps) on 16 vCPUs (Intel Xeon), summing to 63 s."]}}